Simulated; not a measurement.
{"formula": "K2NiP2", "space_group": "Cmcm", "property": "lattice thermal conductivity", "of": {"temperature_K": 300}, "method": {"name": "the phonons' Boltzmann equation with three-phonon, four-phonon and isotope scattering, and wave-like tunnelling between branches, on forces from r²SCAN", "program": "The DFT code, phono3py 4.13 and FourPhonon 1.3, with our own scripts for the force constants", "known_error": "In our test of r²SCAN near 300 K on 44 crystals that are bonded in three dimensions, it lay typically 13% above single crystals' measured values and 50% above polycrystals', and one in ten was off by a factor of 2."}, "notes": ["The conductivity is a mean over directions, for the perfect lattice as it is at 0 K, whether or not that survives to this temperature.", "The force constants were fitted to the forces in 128 randomly displaced supercells, with Born charges found by perturbation theory with r²SCAN.", "The strongest bonds set the cubic forces' share, which says little of a loosely held atom.", "The carriers' medians are weighted by the heat that each mode carries, and that of the free path needn't be the product of the other two. These medians follow whichever modes still carry the heat, so more scattering can raise them.", "Branches are counted from the lowest at each wavevector.", "The phonons' mesh has 990 wavevectors, and a listed mode's share of the heat is that of all its equivalent wavevectors together. The modes nearest Γ also stand for the longer waves that the mesh misses, so their shares, and those of the lowest frequencies, depend on the mesh.", "Tunnelling between branches is in the conductivity, and is left out of the shares of the heat and of the medians.", "An element's sites are numbered in the order in which the structure lists them.", "Wavevectors q are in the reciprocal axes of the conventional cell. After ≡ comes the shortest equivalent one."], "values": {"conductivity_W_per_m_K": 1.6, "conductivity_by_axis_W_per_m_K": {"a": 1.4, "b": 1.1, "c": 2.2}, "isotopically_pure_conductivity_W_per_m_K": 1.6, "conductivity_in_100_nm_grains_W_per_m_K": 1.3, "conductivity_by_axis_within_one_100_nm_grain_W_per_m_K": {"a": 1.2, "b": 0.89, "c": 1.9}, "frequency_below_which_heat_is_carried_in_100_nm_grains_cm-1": {"50%": 54, "90%": 116}, "percent_of_heat_by_the_lowest_three_branches_in_100_nm_grains": 71, "lattice_thermal_diffusivity_mm2_per_s": 1.0, "isochoric_heat_capacity_MJ_per_m3_K": 1.57, "heat_carriers": {"median_free_path_nm": 12, "median_speed_km_per_s": 2.3, "median_lifetime_ps": 5.1, "percent_of_heat_capacity_that_carries_half_the_heat": 1.6}, "frequency_below_which_heat_is_carried_cm-1": {"50%": 50, "90%": 110}, "percent_of_heat_by_frequency_cm-1": {"0 to 20": 12, "20 to 40": 27, "40 to 60": 26, "60 to 80": 14, "80 to 100": 8, "100 to 120": 7, "120 to 140": 3, "over 140": 4}, "percent_of_heat_by_branch": {"1": 22, "2": 29, "3": 25, "4": 3, "5": 2, "6": 1, "7 to 30": 18}, "modes_that_carry_the_most_heat": [{"branch": 2, "at": "q = (0, 1/5, 0)", "equivalent_wavevectors": 2, "frequency_cm-1": 14, "speed_km_per_s": 2.9, "lifetime_ps": 64, "percent_of_heat": 2.0}, {"branch": 3, "at": "q = (1/9, 0, 0)", "equivalent_wavevectors": 2, "frequency_cm-1": 25, "speed_km_per_s": 4.1, "lifetime_ps": 25, "percent_of_heat": 2.0}, {"branch": 3, "at": "q = (0, 1/5, 1/11)", "equivalent_wavevectors": 4, "frequency_cm-1": 34, "speed_km_per_s": 4.5, "lifetime_ps": 13, "percent_of_heat": 1.9}, {"branch": 2, "at": "q = (0, 0, 1/11)", "equivalent_wavevectors": 2, "frequency_cm-1": 17, "speed_km_per_s": 3.0, "lifetime_ps": 44, "percent_of_heat": 1.8}, {"branch": 3, "at": "q = (0, 0, 1/11)", "equivalent_wavevectors": 2, "frequency_cm-1": 25, "speed_km_per_s": 4.6, "lifetime_ps": 18, "percent_of_heat": 1.7}, {"branch": 2, "at": "q = (1/9, 1/5, 1/11)", "equivalent_wavevectors": 8, "frequency_cm-1": 27, "speed_km_per_s": 2.8, "lifetime_ps": 16, "percent_of_heat": 1.6}, {"branch": 3, "at": "q = (1/9, 1/5, 1/11)", "equivalent_wavevectors": 8, "frequency_cm-1": 39, "speed_km_per_s": 3.9, "lifetime_ps": 7.2, "percent_of_heat": 1.5}, {"branch": 3, "at": "q = (0, 1/5, 0)", "equivalent_wavevectors": 2, "frequency_cm-1": 18, "speed_km_per_s": 3.5, "lifetime_ps": 31, "percent_of_heat": 1.4}], "heat_capacity_weighted_anharmonic_linewidth_percent_of_frequency": 2.8, "cubic_forces_at_classical_thermal_displacements_percent_of_harmonic": 23, "four_phonon_percent_of_heat_carrying_phonons_scattering": 13, "tunnelling_percent_of_conductivity": 9}, "structure": {"cell": {"a": 6.407, "b": 13.724, "c": 5.55}, "sites": [["K", "4c", 0, 0.2125, 0.25], ["K", "4c", 0, 0.5843, 0.25], ["Ni", "4a", 0, 0, 0], ["P", "8g", 0.1698, 0.8998, 0.25]], "relaxed_in": "r²SCAN", "starting_structure": "a measured one from the Crystallography Open Database"}, "ground_state": {"method": "r²SCAN", "program": "dft", "energy_above_hull_meV_per_atom": 0, "magnetic_order": "none"}, "notes_on_the_results": {"notes": ["The conductivity would be 17% higher without four-phonon scattering, and unchanged in the relaxation-time approximation.", "Our own correction for the longest sound waves, which phono3py's mesh samples poorly, gives 9% of the conductivity.", "The grains' walls are taken to scatter every phonon. The conductivity in grains includes 0.14 W/(m K) of tunnelling, which was calculated again with the walls' scattering added to the modes' widths. The values by axis within one grain include tunnelling.", "Tunnelling isn't calculated again for the mean values without four-phonon scattering and with one isotope of each element, but is held at 0.14 W/(m K).", "By the fitted force constants, the lowest optical mode at Γ is 82 cm⁻¹, moving the atoms mostly along a, with 64% of its kinetic energy on K (49% on K2 and 16% on K1) and 36% on P; and the lowest mode of the waves that double the cell, at the zone-boundary point q = (1, 0, 0) ≡ (0, 1, 0), is 48 cm⁻¹, moving the atoms mostly along a, with 36% of its kinetic energy on P, 35% on Ni and 29% on K (28% on K2). A mode can be low because its atoms are heavy, so these shares needn't show which atom is held most loosely.", "A separate calculation of its harmonic spectrum, by frozen waves, found no imaginary mode at its own wavevectors.", "The remaining notes are on the crystal's structure and ground state.", "At its size, the gap in r²SCAN is typically 20 to 40% too narrow, by our tests, and can be under half the real one."]}, "run_times": {"this_property": ["Drawing of randomly displaced supercells: 1 s on 4 vCPUs (AMD EPYC).", "r²SCAN single point, 92 runs: from 8 s (40 atoms, 2×2×2 k-mesh) to 30 s (50 atoms, 12 k-points) on 16 vCPUs (AMD EPYC), summing to 21 min.", "r²SCAN single point, 40 runs: from 18 s (30 atoms, 2×2×2 k-mesh) to 45 s (30 atoms, 12 k-points) on 4 vCPUs (AMD EPYC), summing to 20 min.", "r²SCAN DFPT permittivity and Born charges with their ground state (10 atoms, 160 k-points, further k-points of its own for the field's response): 60 s on 16 vCPUs (AMD EPYC).", "phono3py and FourPhonon, phonon Boltzmann transport with three-phonon scattering and randomly sampled four-phonon processes, after a fit of force constants to given forces (10 atoms, 990 three-phonon q-points): 4.5 min on 16 vCPUs (AMD EPYC).", "Together these used 8.5 vCPU-hours."]}}